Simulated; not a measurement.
{"series": "Core levels of the products of the adsorption of fluorinating gases on bare C54-TiSi₂(001)", "what_changes": "the gas", "about": "These values are gathered from the members' own records, and the series may have further members that aren't given here. A pair of members is compared in the methods that have both. The methods disagree on it if two put it in opposite orders, each by more than any stated margin, and it's otherwise too close to tell if one is within that margin. Signs are counted likewise. A percentage is null where the mean size is within the margin. Agreement between methods doesn't show that they're right.", "quantities": [{"quantity": "F 1s binding energy from the Fermi level, in eV", "methods_and_checks": ["Plane-wave PAW DFT in VASP 6.6.1, as the difference of total energies with and without a core hole, corrected on a surface for the hole's periodic images. Each functional takes the same structure, which r²SCAN+rVV10 in our DFT code relaxed, mostly from a learned potential's proposal. Each element's binding energies are tied to one measured line, so the functionals' agreement on their size shows little, and it's their changes between members that test them. The runs have a frozen core, and on our test molecules r²SCAN's 2p shifts of Al, Si, P and S were on average 6 to 7% larger than all-electron PySCF's, by up to 0.6 eV, and some metals' were off by as large a share or more. A small shift whose initial- and final-state parts nearly cancel can be off by a larger one. A member with unlike atoms of an element gives the sort that its note names. Unless the quantity names an element, that atom can be of another element from one member to the next, as the one that binds comes first. Outside metals each face has its own zero, its vacuum level, so a change of binding energy between faces includes that of their potentials, and spectra wouldn't show it as it stands. Members can differ in their site and coverage, and their own records have the known errors."], "members": [{"member": "F2", "note": "1s of F, bonded to Ti of the surface; its sort is unchecked against measurements", "r²SCAN": 683.78, "RPBE": 683.74, "PBEsol": 683.84}, {"member": "NF3", "note": "1s of F, bonded to Ti of the surface; its sort is unchecked against measurements", "r²SCAN": 683.69, "RPBE": 683.65, "PBEsol": 683.74}, {"member": "SF4", "note": "1s of F, bonded to Si and Ti of the surface; its sort is unchecked against measurements", "r²SCAN": 685.16, "RPBE": 685.06, "PBEsol": 685.17}, {"member": "SF6", "note": "1s of F, bonded to Ti of the surface; its sort is unchecked against measurements", "r²SCAN": 683.83, "RPBE": 683.76, "PBEsol": 683.89}, {"member": "ClF3", "note": "1s of F, bonded to Ti of the surface; its sort is unchecked against measurements", "r²SCAN": 683.69, "RPBE": 683.66, "PBEsol": 683.76}, {"member": "XeF2", "note": "1s of F, bonded to Ti of the surface; its sort is unchecked against measurements", "r²SCAN": 683.76, "RPBE": 683.74, "PBEsol": 683.83}], "agreement": {"margin": 0.1, "all methods": {"on_each_member's_sign": {"agree": 6, "disagree": 0}, "on_each_pair's_order": {"agree": 6, "disagree": 0, "too_close_to_tell": 9}}, "RPBE against r²SCAN": {"on_each_member's_sign": {"agree": 6, "disagree": 0}, "on_each_pair's_order": {"agree": 6, "disagree": 0, "too_close_to_tell": 9}, "mean_difference": -0.05, "mean_absolute_difference_as_percent_of_the_mean_size": 0.0, "mean_absolute_difference_in_changes_between_members_as_percent_of_their_mean_size": 6.7}, "PBEsol against r²SCAN": {"on_each_member's_sign": {"agree": 6, "disagree": 0}, "on_each_pair's_order": {"agree": 7, "disagree": 0, "too_close_to_tell": 8}, "mean_difference": 0.0533, "mean_absolute_difference_as_percent_of_the_mean_size": 0.0, "mean_absolute_difference_in_changes_between_members_as_percent_of_their_mean_size": 4.6}}}, {"quantity": "shift of the named atom's line from the free molecule's, in eV", "methods_and_checks": ["Plane-wave PAW DFT in VASP 6.6.1, as the difference of total energies with and without a core hole, corrected on a surface for the hole's periodic images. Each functional takes the same structure, which r²SCAN+rVV10 in our DFT code relaxed, mostly from a learned potential's proposal. Each element's binding energies are tied to one measured line, so the functionals' agreement on their size shows little, and it's their changes between members that test them. The runs have a frozen core, and on our test molecules r²SCAN's 2p shifts of Al, Si, P and S were on average 6 to 7% larger than all-electron PySCF's, by up to 0.6 eV, and some metals' were off by as large a share or more. A small shift whose initial- and final-state parts nearly cancel can be off by a larger one. A member with unlike atoms of an element gives the sort that its note names. Unless the quantity names an element, that atom can be of another element from one member to the next, as the one that binds comes first. Outside metals each face has its own zero, its vacuum level, so a change of binding energy between faces includes that of their potentials, and spectra wouldn't show it as it stands. Members can differ in their site and coverage, and their own records have the known errors."], "members": [{"member": "F2", "note": "1s of F, bonded to Ti of the surface; counted from free F2's F bonded to F; its sort is unchecked against measurements", "r²SCAN": -9.2, "RPBE": -9.27, "PBEsol": -9.15}, {"member": "NF3", "note": "1s of F, bonded to Ti of the surface; counted from free NF3's F bonded to N; its sort is unchecked against measurements", "r²SCAN": -7.34, "RPBE": -7.29, "PBEsol": -7.18}, {"member": "SF4", "note": "2p3/2 of S, bonded to 2 Si and Ti of the surface; counted from free SF4's S bonded to 4 F; its sort is unchecked against measurements", "r²SCAN": -11.5, "RPBE": -11.19, "PBEsol": -10.98}, {"member": "SF6", "note": "2p3/2 of S in F3S, bonded to 3 F, and to Si of the surface; counted from free SF6's S bonded to 6 F; its sort is unchecked against measurements", "r²SCAN": -9.78, "RPBE": -9.53, "PBEsol": -9.35}, {"member": "ClF3", "note": "2p3/2 of Cl, bonded to Ti of the surface; counted from free ClF3's Cl bonded to 3 F; its sort is unchecked against measurements", "r²SCAN": -11.05, "RPBE": -10.82, "PBEsol": -10.68}, {"member": "XeF2", "note": "3d5/2 of Xe, bonded to Ti of the surface; counted from free XeF2's Xe bonded to 2 F; its sort is unchecked against measurements", "r²SCAN": -4.77, "RPBE": -4.74, "PBEsol": -4.66}], "agreement": {"margin": 0.1, "all methods": {"on_each_member's_sign": {"agree": 6, "disagree": 0}, "on_each_pair's_order": {"agree": 15, "disagree": 0}}, "RPBE against r²SCAN": {"on_each_member's_sign": {"agree": 6, "disagree": 0}, "on_each_pair's_order": {"agree": 15, "disagree": 0}, "mean_difference": 0.133, "mean_absolute_difference_as_percent_of_the_mean_size": 1.8, "mean_absolute_difference_in_changes_between_members_as_percent_of_their_mean_size": 6.0}, "PBEsol against r²SCAN": {"on_each_member's_sign": {"agree": 6, "disagree": 0}, "on_each_pair's_order": {"agree": 15, "disagree": 0}, "mean_difference": 0.273, "mean_absolute_difference_as_percent_of_the_mean_size": 3.1, "mean_absolute_difference_in_changes_between_members_as_percent_of_their_mean_size": 7.8}}}, {"quantity": "shift from the substrate's own line, of a surface atom that the species has changed, in eV", "methods_and_checks": ["Plane-wave PAW DFT in VASP 6.6.1, as the difference of total energies with and without a core hole, corrected on a surface for the hole's periodic images. Each functional takes the same structure, which r²SCAN+rVV10 in our DFT code relaxed, mostly from a learned potential's proposal. Each element's binding energies are tied to one measured line, so the functionals' agreement on their size shows little, and it's their changes between members that test them. The runs have a frozen core, and on our test molecules r²SCAN's 2p shifts of Al, Si, P and S were on average 6 to 7% larger than all-electron PySCF's, by up to 0.6 eV, and some metals' were off by as large a share or more. A small shift whose initial- and final-state parts nearly cancel can be off by a larger one. A member with unlike atoms of an element gives the sort that its note names. Unless the quantity names an element, that atom can be of another element from one member to the next, as the one that binds comes first. Outside metals each face has its own zero, its vacuum level, so a change of binding energy between faces includes that of their potentials, and spectra wouldn't show it as it stands. Members can differ in their site and coverage, and their own records have the known errors."], "members": [{"member": "F2", "note": "2p3/2 of surface Ti bonded to 8 Si, and to F of the species; its sort is unchecked against measurements", "r²SCAN": 1.17, "RPBE": 1.09, "PBEsol": 1.09}, {"member": "NF3", "note": "2p3/2 of surface Ti bonded to 7 Si, and to F and N of the species; its sort is unchecked against measurements", "r²SCAN": 1.22, "RPBE": 1.15, "PBEsol": 1.15}, {"member": "SF4", "note": "2p3/2 of surface Ti bonded to 8 Si, and to F of the species; its sort is unchecked against measurements", "r²SCAN": 1.13, "RPBE": 1.06, "PBEsol": 1.06}, {"member": "SF6", "note": "2p3/2 of surface Ti bonded to 8 Si, and to F of the species; its sort is unchecked against measurements", "r²SCAN": 1.11, "RPBE": 1.04, "PBEsol": 1.03}, {"member": "ClF3", "note": "2p3/2 of surface Ti bonded to 8 Si, and to F of the species; its sort is unchecked against measurements", "r²SCAN": 1.2, "RPBE": 1.12, "PBEsol": 1.11}, {"member": "XeF2", "note": "2p3/2 of surface Ti bonded to 7 Si, and to F of the species; its sort is unchecked against measurements", "r²SCAN": 1.13, "RPBE": 1.06, "PBEsol": 1.06}], "agreement": {"margin": 0.1, "all methods": {"on_each_member's_sign": {"agree": 6, "disagree": 0}, "on_each_pair's_order": {"agree": 1, "disagree": 0, "too_close_to_tell": 14}}, "RPBE against r²SCAN": {"on_each_member's_sign": {"agree": 6, "disagree": 0}, "on_each_pair's_order": {"agree": 1, "disagree": 0, "too_close_to_tell": 14}, "mean_difference": -0.0733, "mean_absolute_difference_as_percent_of_the_mean_size": 6.3, "mean_absolute_difference_in_changes_between_members_as_percent_of_their_mean_size": null}, "PBEsol against r²SCAN": {"on_each_member's_sign": {"agree": 6, "disagree": 0}, "on_each_pair's_order": {"agree": 1, "disagree": 0, "too_close_to_tell": 14}, "mean_difference": -0.0767, "mean_absolute_difference_as_percent_of_the_mean_size": 6.6, "mean_absolute_difference_in_changes_between_members_as_percent_of_their_mean_size": null}}}, {"quantity": "S 2p3/2 binding energy from the Fermi level, in eV", "methods_and_checks": ["Plane-wave PAW DFT in VASP 6.6.1, as the difference of total energies with and without a core hole, corrected on a surface for the hole's periodic images. Each functional takes the same structure, which r²SCAN+rVV10 in our DFT code relaxed, mostly from a learned potential's proposal. Each element's binding energies are tied to one measured line, so the functionals' agreement on their size shows little, and it's their changes between members that test them. The runs have a frozen core, and on our test molecules r²SCAN's 2p shifts of Al, Si, P and S were on average 6 to 7% larger than all-electron PySCF's, by up to 0.6 eV, and some metals' were off by as large a share or more. A small shift whose initial- and final-state parts nearly cancel can be off by a larger one. A member with unlike atoms of an element gives the sort that its note names. Unless the quantity names an element, that atom can be of another element from one member to the next, as the one that binds comes first. Outside metals each face has its own zero, its vacuum level, so a change of binding energy between faces includes that of their potentials, and spectra wouldn't show it as it stands. Members can differ in their site and coverage, and their own records have the known errors."], "members": [{"member": "SF4", "note": "2p3/2 of S, bonded to 2 Si and Ti of the surface; its sort is unchecked against measurements", "r²SCAN": 162.14, "RPBE": 162.15, "PBEsol": 162.23}, {"member": "SF6", "note": "2p3/2 of S in F3S, bonded to 3 F, and to Si of the surface; its sort is unchecked against measurements", "r²SCAN": 166.55, "RPBE": 166.37, "PBEsol": 166.38}], "agreement": {"margin": 0.1, "all methods": {"on_each_member's_sign": {"agree": 2, "disagree": 0}, "on_each_pair's_order": {"agree": 1, "disagree": 0}}, "RPBE against r²SCAN": {"on_each_member's_sign": {"agree": 2, "disagree": 0}, "on_each_pair's_order": {"agree": 1, "disagree": 0}, "mean_difference": -0.085, "mean_absolute_difference_as_percent_of_the_mean_size": 0.1, "mean_absolute_difference_in_changes_between_members_as_percent_of_their_mean_size": 4.3}, "PBEsol against r²SCAN": {"on_each_member's_sign": {"agree": 2, "disagree": 0}, "on_each_pair's_order": {"agree": 1, "disagree": 0}, "mean_difference": -0.04, "mean_absolute_difference_as_percent_of_the_mean_size": 0.1, "mean_absolute_difference_in_changes_between_members_as_percent_of_their_mean_size": 5.9}}}]}